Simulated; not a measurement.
{"formula": "Rb2PdSb2", "space_group": "Cmcm", "property": "orbital make-up of the electronic states", "method": {"name": "r²SCAN+rVV10, with Löwdin's projections of the states", "program": "our DFT code", "known_error": "In our tests on 61 crystals, our DFT code and VASP agreed within 0.05 eV on a centre and 1 point on a share nine times in ten, but another choice of orbitals often changes a share by 10 to 60% of itself, and typically moves a centre by 0.1 eV, or by 0.3 for an early metal's d and 0.7 for a metal's p."}, "notes": ["Our DFT code projects the states on free atoms' orbitals, made orthogonal by Löwdin's method, and our own script averages over energy, so counts and shares are approximate.", "A shell's centre is the mean energy of the middle 80% of its filled states, over all its element's atoms, and its marks are the means around their 10% and 90% points. Its count includes its share of the bonds, so a formally empty shell has one too.", "Energies are from the valence-band top, and states are counted down to −12 eV, or −17 for Rb 4p, Sb 5s and Sb 5p. A shell may have gaps between its marks, so its centre is a mean and needn't be a level. Weight in a distant band can pull a mark far out, and the centre too.", "The shares of the highest filled and the lowest empty state are means over any states that are degenerate with them. Those within 0.3 eV can differ, since a flatter band nearby can outweigh that state.", "The rest of the states lies in shells that aren't named, such as most elements' outer s, or in no orbital, as between the atoms. Most metals' empty p shells aren't projected on, so their neighbours' counts and shares take in part of that weight.", "These states are calculated without spin–orbit coupling, which would split Rb 4p and Sb 5p.", "The remaining notes are on the crystal's structure and ground state.", "Without spin–orbit coupling, a narrow gap in r²SCAN+rVV10 of a compound of Sb, Te, Hg or Tl can be too wide as well as too narrow."], "structure": {"cell": {"a": 7.161, "b": 14.882, "c": 6.51}, "sites": [["Rb", "4c", 0, 0.1972, 0.25], ["Rb", "4c", 0, 0.599, 0.25], ["Pd", "4a", 0, 0, 0], ["Sb", "8g", 0.1959, 0.8939, 0.25]], "relaxed_in": "r²SCAN+rVV10", "starting_structure": "a calculated one, made by putting other elements into a structure from the Materials Project or the Crystallography Open Database and relaxing it with the learned potential PET-OMat"}, "values": {"filled_shells": {"Rb 4p": {"electrons_per_atom": 6.0, "centre_eV": -11.84, "lower_mark_eV": -12.1, "upper_mark_eV": -11.6}, "Pd 4d": {"electrons_per_atom": 9.4, "centre_eV": -2.14, "lower_mark_eV": -3.5, "upper_mark_eV": -0.7}, "Sb 5s": {"electrons_per_atom": 1.7, "centre_eV": -8.57, "lower_mark_eV": -10.3, "upper_mark_eV": -5.2}, "Sb 5p": {"electrons_per_atom": 3.8, "centre_eV": -1.73, "lower_mark_eV": -4.3, "upper_mark_eV": -0.3}}, "shares_within_0.3_eV_of_the_valence_band_top_percent": {"Sb 5p": 59, "Pd 4d": 35, "Sb 5s": 1, "the rest": 6}, "shares_within_0.3_eV_of_the_conduction_band_bottom_percent": {"Sb 5p": 77, "Pd 4d": 6, "Sb 5s": 2, "the rest": 14}, "shares_of_the_highest_filled_state_percent": {"Sb 5p": 79, "Pd 4d": 16, "the rest": 5}, "shares_of_the_lowest_empty_state_percent": {"Sb 5p": 79, "Pd 4d": 5, "the rest": 15}}, "ground_state": {"method": "r²SCAN+rVV10", "program": "our DFT code", "energy_above_hull_meV_per_atom": 0, "magnetic_order": "none"}, "notes_on_the_results": {"notes": ["The highest energy at which Rb 4p holds most of the states is −11.55 eV, and the next band begins 1.05 eV above that."]}, "run_times": {"this_property": ["Our DFT code, r²SCAN+rVV10 single point with density of states (10 atoms, 4×4×4 k-mesh, 9×9×9 k-mesh for the density of states): 19 s on 16 vCPUs (AMD EPYC)."]}}